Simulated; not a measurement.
{"film": "amorphous In–Ga oxide (In:Ga = 3:1)", "defect": "an oxygen vacancy", "method": "Plane-wave PAW DFT in VASP 6.6.1, with the potentials In_d, Ga_d_GW, Zn, O and H, at 450 eV, in a periodic amorphous cell of about 72 metal atoms, made self-consistent at the one k-point (¼, ¼, ¼). Each run begins with a rough one in PBEsol, which in a charged cell gives a BRMIX warning, as it starts from neutral atoms. Every run is a single point at a structure that r²SCAN relaxed in our DFT code, in a cell that a learned potential had quenched. A defect's structure is a minimum from a search about one site. It needn't be the lowest there, nor its charge the stable one. The cell has one defect for about 100 O, and a uniform background cancels any charge. Its O are matched to the perfect film's by the least movement, which also names any vacant site, and a distance from the defect is from the nearest of that site and its H. The O K edge is the absorption of X-rays by one O's 1s electron, in the dipole approximation, as the mean of three polarisations. The cell is made self-consistent, without spin, with a whole 1s electron or half of one taken from that O and from the cell, in the meta-GGA r²SCAN or LAK. With that density held, the empty levels are found at four special k-points. A line's energy is its level, plus the cost in total energy of the whole hole in the same functional, plus one constant for each method, which puts crystalline ZnO's highest peak at 537.6 eV, the median of seven published spectra, which span 1.1 eV. Lines are Gaussians, 1 eV wide at half height, and there are no vibrations or excitations of a second electron. Everything is for 528 to 548 eV. The edge is where the cross-section first reaches 0.25 Mb, the mean energy is weighted by it, and a peak is a maximum that stands out by 3% of the highest. An initial-state shift is the depth of r²SCAN's 1s level with no hole, less the mean in the perfect cell. For that, the levels of the half of the atoms that lie furthest from the defect are aligned with the perfect cell's. The O is the hydroxyl's, or at a vacancy the one within 4 Å whose level the vacancy changes most, up or down. It's compared with the O at the same site of the perfect film. A film's spectrum would be the mean over all its O. In, Ga and Zn count as bonded to O within 2.65, 2.35 and 2.5 Å, and to H within 2.45, 2.2 and 2.25, and H to O within 1.3.", "film's_making": "The film is modelled by 8 cubic, periodic and stoichiometric cells of 180 atoms, with no surface and no hydrogen of their own. A learned potential cooled each from a melt, at 10 K/ps from 1,900 to 700 K, at no pressure. r²SCAN relaxed the cells to zero pressure, though a cube keeps a shear stress of about 1 GPa, and aged them: it put a vacancy (neutral, and +2) or a proton at each O, or a hydride beside each metal atom, relaxed, undid that and relaxed again, and kept any form that was over 0.04 eV lower with no O–O or metal–metal bond. A wider search can still find lower ones. A sputtered or ALD film isn't made so, and its structure may differ.", "known_errors": "At three sites in r²SCAN with a whole hole, a 3×3×3 mesh in place of the four k-points changed the cross-section by 1% on average, and moved the edge and peaks by at most 0.1 eV, though a faint peak can come or go. No larger cell was tried, and no second code has repeated a spectrum.", "lab_check": "Six measured peaks of crystalline β-Ga₂O₃, In₂O₃ and Mg(OH)₂ were compared with our nearest ones. On the scale that we had fixed beforehand, from the highest peaks of ZnO and MgO, r²SCAN's with a whole hole were 1.0 eV off on average, or 30% of the peaks' spacing, which misses our bar of 15%. That matched different peaks of MgO, so after seeing the spectra we set the scale here on ZnO alone. On it the miss is 0.5 eV (15%) with a whole hole in either functional, which is no fresh test. Half a hole does as well on the oxides, but gives no separate first peak in the hydroxide. The heights weren't checked, and we found no measured spectrum of a film like these or of a defect.", "series": "O K edges: oxygen vacancies in amorphous In–Ga oxide (In:Ga = 3:1)", "cell": {"name": "cell 3, site 103", "atoms_with_no_defect": "In54 Ga18 O108", "side_Å": 13.35, "film's_density_g/cm³": 6.51}, "charge": "0", "metals_about_the_vacant_site_in_the_perfect_film": "In4", "atoms_within_4_Å_of_the_defect_or_described_below,_by_their_numbers_in_this_cell,_xyz_in_Å": "the vacant site: 0.00 0.00 0.00; In 10: 1.84 0.31 -0.12; O 87: -1.93 0.56 -0.40; In 51: -0.40 0.54 -1.94; In 27: -1.42 0.58 1.69; O 104: 0.02 -0.73 2.28; O 81: -0.09 2.15 1.66; O 127: -0.40 -1.64 -2.43; In 14: 0.52 -2.60 1.46; O 113: 1.79 -2.49 -0.16; O 159: -0.16 2.74 -1.66; Ga 57: -3.12 -0.82 -0.12; O 152: 1.47 0.44 -3.03; O 124: -2.88 -1.05 1.66; O 111: 2.89 1.30 1.59; In 39: -0.75 3.49 0.23; O 166: -0.77 -3.51 0.08; In 45: 0.59 -3.33 -1.66; O 177: 2.94 2.16 -0.93; O 106: 3.85 -0.47 -0.56; O 174: 2.55 -1.81 2.42", "about_this_form": ["In r²SCAN this form's highest filled level lies over the conduction edge or within 0.3 eV of it, so in a larger cell the band may take its electrons."], "O": "atom 152", "is": "the most changed O within 4 Å", "neighbours_(and_how_many_O_each_metal_has)": "Ga at 1.81 Å (4 O), In at 2.12 Å (5 O), In at 2.16 Å (5 O)", "from_the_defect_Å": 3.39, "in_the_perfect_film": "Ga at 1.85 Å (4 O), In at 2.19 Å (5 O), In at 2.21 Å (6 O), In at 2.34 Å (5 O)", "moved_from_there_Å": 0.56, "initial-state_shift_in_r²SCAN_eV": -0.26, "of_which_the_change_from_the_perfect_film_eV": -0.49, "absorption_in_the_perfect_film": {"cross-section_in_Mb_at_every_0.5_eV_from_528_eV": {"r²SCAN, whole hole": "0.00 0.00 0.00 0.00 0.00 0.00 0.02 0.06 0.19 0.45 0.76 0.98 1.03 0.96 0.81 0.72 0.72 0.78 0.82 0.79 0.79 0.83 0.80 0.71 0.61 0.56 0.55 0.45 0.37 0.33 0.31 0.32 0.33 0.33 0.29 0.25 0.25 0.26 0.29 0.33 0.34", "r²SCAN, half a hole": "0.00 0.00 0.00 0.00 0.01 0.02 0.05 0.12 0.24 0.42 0.66 0.87 0.96 0.95 0.89 0.85 0.87 0.91 0.87 0.90 1.02 1.04 0.94 0.85 0.81 0.86 0.79 0.64 0.50 0.41 0.40 0.41 0.41 0.38 0.33 0.30 0.30 0.31 0.35 0.37 0.35", "LAK, whole hole": "0.00 0.00 0.00 0.00 0.00 0.00 0.02 0.07 0.21 0.47 0.75 0.94 0.99 0.93 0.79 0.71 0.71 0.75 0.78 0.76 0.77 0.79 0.75 0.69 0.60 0.54 0.53 0.44 0.36 0.33 0.31 0.32 0.33 0.33 0.29 0.25 0.25 0.25 0.28 0.32 0.34"}, "peaks_in_eV_(and_Mb)": {"r²SCAN, whole hole": "533.9 (1.03), 537.0 (0.82), 538.6 (0.84)", "r²SCAN, half a hole": "534.2 (0.97), 536.5 (0.91), 538.3 (1.05), 540.5 (0.86)", "LAK, whole hole": "533.9 (0.99), 538.4 (0.79)"}, "edge_eV": {"r²SCAN, whole hole": 532.13, "r²SCAN, half a hole": 532.04, "LAK, whole hole": 532.09}, "mean_energy_eV": {"r²SCAN, whole hole": 538.35, "r²SCAN, half a hole": 538.65, "LAK, whole hole": 538.34}}, "absorption_with_the_defect": {"cross-section_in_Mb_at_every_0.5_eV_from_528_eV": {"r²SCAN, whole hole": "0.00 0.00 0.00 0.00 0.02 0.05 0.08 0.16 0.29 0.45 0.66 0.87 1.00 1.05 0.90 0.72 0.70 0.76 0.74 0.69 0.65 0.61 0.55 0.50 0.50 0.51 0.51 0.48 0.40 0.38 0.39 0.38 0.35 0.33 0.34 0.36 0.38 0.39 0.39 0.37 0.36", "r²SCAN, half a hole": "0.00 0.00 0.01 0.03 0.06 0.08 0.12 0.21 0.30 0.41 0.56 0.79 1.01 1.07 0.95 0.86 0.87 0.87 0.85 0.82 0.82 0.82 0.74 0.69 0.69 0.65 0.62 0.54 0.47 0.47 0.48 0.44 0.40 0.41 0.41 0.42 0.44 0.44 0.43 0.41 0.41", "LAK, whole hole": "0.00 0.00 0.00 0.00 0.02 0.05 0.09 0.17 0.29 0.45 0.66 0.86 0.99 1.03 0.90 0.72 0.70 0.72 0.69 0.65 0.61 0.57 0.52 0.47 0.48 0.49 0.49 0.46 0.40 0.38 0.39 0.38 0.35 0.33 0.34 0.35 0.37 0.39 0.38 0.37 0.36"}, "peaks_in_eV_(and_Mb)": {"r²SCAN, whole hole": "534.4 (1.05), 536.6 (0.76)", "r²SCAN, half a hole": "534.4 (1.08), 546.2 (0.44)", "LAK, whole hole": "534.4 (1.03), 536.4 (0.73)"}, "edge_eV": {"r²SCAN, whole hole": 531.86, "r²SCAN, half a hole": 531.73, "LAK, whole hole": 531.84}, "mean_energy_eV": {"r²SCAN, whole hole": 538.55, "r²SCAN, half a hole": 538.71, "LAK, whole hole": 538.52}}, "change_from_the_perfect_film_eV": {"edge": {"r²SCAN, whole hole": -0.27, "r²SCAN, half a hole": -0.31, "LAK, whole hole": -0.25}, "mean energy": {"r²SCAN, whole hole": 0.2, "r²SCAN, half a hole": 0.07, "LAK, whole hole": 0.18}}, "run_times": ["r²SCAN ground state, with core levels and field gradients, in VASP, 2 runs (179 to 180 atoms): 660 to 662 s each on 16 vCPUs (Intel Xeon).", "r²SCAN single point with a core hole, and its absorption at that density, in VASP, 2 runs (179 to 180 atoms): 2,508 to 3,266 s each on 16 vCPUs (AMD EPYC, Intel Xeon).", "r²SCAN single point with half a core hole, and its absorption at that density, in VASP, 2 runs (179 to 180 atoms): 2,281 to 2,875 s each on 16 vCPUs (AMD EPYC, Intel Xeon).", "LAK single point with a core hole, and its absorption at that density, in VASP, 2 runs (179 to 180 atoms): 2,951 to 3,270 s each on 16 vCPUs (AMD EPYC, Intel Xeon).", "LAK ground state, with core levels and field gradients, in VASP, 2 runs (179 to 180 atoms): 690 to 907 s each on 16 vCPUs (AMD EPYC)."]}